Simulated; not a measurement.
{"formula": "V2O5", "space_group": "Pmmn", "property": "core-level shift in X-ray photoemission", "of": {"line": "O 1s", "reference": "IrO₂, in space group 136"}, "method": {"name": "r²SCAN without spin–orbit coupling, with a core electron taken out of one atom in a supercell of 84 atoms, and the valence electrons relaxed (ΔSCF). Our own script subtracts the reference crystal's result", "program": "VASP 6.6.1, with our DFT code and pydefect 0.10.1 for a charged supercell's images", "known_error": "In our tests on 16 lines of oxides with a gap, 11 shifts were 0.4 to 1.5 eV above the measured ones, by 1.1 on average, and the others, which were Ti's and those of the narrow-gap Bi₂O₂Se, were up to 0.8 below them."}, "notes": ["The hole leaves the supercell charged. The screening part includes a correction of +0.39 eV for its periodic images, with the electrons' permittivity of 3.9 to 6.2 that our DFT code gives in r²SCAN.", "Counted from the valence band's top, as the known error's measurements of such crystals are too, a shift tells as much of that top as of the atom's charge. Counted from the Fermi level, as most spectra are, the line would lie higher by up to that top's real distance from the conduction band. The top is r²SCAN's, whose error differs between kinds of state, so a small shift between two crystals with unlike tops may be the functional's.", "The sites of O are numbered as the structure lists them, and a value without a site is the mean over its atoms.", "A positive shift is a higher binding energy than the reference's. The initial-state part is from the level's depth in the ground state, and the screening part is positive where the hole is screened less well than in the reference. Satellites, vibrations and surfaces are left out.", "The level's depth is from the crystal's own cell, and the screening part from two runs of the supercell with the same settings, with the hole and without. There the hole's atom is a species of its own, and the others may have softer PAW files.", "The reference was calculated at its measured structure.", "The remaining notes are on the crystal's structure and ground state.", "A real form can lie above another if it is made at high pressure or temperature. DFT can also misrank two forms, as r²SCAN puts rutile above anatase, and hcp Co above bcc.", "In our tests on thirteen oxides of pentavalent V, the gap in r²SCAN was from 13% narrower than the measured one to 30% wider, and more often wider."], "caution": "The crystal's structure or ground state is in some doubt; see the notes after the results.", "values": {"binding_energy_from_the_valence_band_top_eV": 527.92, "binding_energy_shift_eV": -2.08, "initial_state_part_eV": -3.0, "screening_part_eV": 0.93, "binding_energy_from_the_valence_band_top_by_site_eV": {"O1": 527.8, "O2": 528.07, "O3": 527.84}, "binding_energy_shift_by_site_eV": {"O1": -2.2, "O2": -1.93, "O3": -2.16}, "initial_state_part_by_site_eV": {"O1": -3.1, "O2": -2.81, "O3": -3.15}, "screening_part_by_site_eV": {"O1": 0.9, "O2": 0.87, "O3": 0.99}, "counted_from": "the valence band's top", "reference_counted_from": "the Fermi level"}, "structure": {"origin_choice": 2, "cell": {"a": 3.535, "b": 11.564, "c": 4.222}, "sites": [["V", "4e", 0.25, 0.1018, 0.1118], ["O", "2a", 0.25, 0.25, 1.0064], ["O", "4e", 0.25, 0.1032, 0.4852], ["O", "4e", 0.25, 0.5687, 0.9962]], "relaxed_in": "r²SCAN+rVV10", "starting_structure": "a measured one from the Crystallography Open Database"}, "ground_state": {"method": "r²SCAN+rVV10", "program": "our DFT code", "energy_above_hull_meV_per_atom": 13, "magnetic_order": "none"}, "notes_on_the_results": {"notes": ["The remaining notes are on the crystal's structure and ground state.", "The crystal lies 13 meV per atom above another structure of this formula, one from our own calculations in space group P4/n."]}, "run_times": {"this_property": ["Our DFT code, r²SCAN DFPT permittivity and Born charges with their ground state (14 atoms, 112 k-points, further k-points of its own for the field's response): 10 s on 16 vCPUs (AMD EPYC).", "pydefect, image-charge correction: 2 s on 4 vCPUs (AMD EPYC).", "Its runs, timed or not, include those on its reference."]}}